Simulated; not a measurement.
{"formula": "K3Mg2CoF9", "space_group": "P-3m1", "property": "electric field gradients and quadrupole couplings", "method": {"name": "r²SCAN+U (U = 2.3 eV on Co)", "program": "dft", "known_error": "In our tests on 74 crystals, none a known magnet or with a U, 83 quadrupole couplings lay typically 10% from the measured ones, but small ones can be far off, and in four salts with nearly degenerate d orbitals Fe's Mössbauer splittings were mostly 1.6 to 3 times too large."}, "notes": ["The gradients are for atoms at rest. Vzz is the tensor's principal value of largest size. A coupling is the size of eQVzz/h, for the isotope's tabulated quadrupole moment Q (Stone, IAEA, INDC(NDS)-0833, 2021). A site's number counts its element's sites in the structure's order.", "The gradients are those of the magnetic state, whose order, uneven filling of the orbitals or slight distortion can give a site a gradient or an asymmetry that the structure's symmetry forbids. Where it makes a site's atoms differ, the largest is given. An NQR line leaves out the hyperfine field of that order, which would split it.", "The remaining notes are on the crystal's structure and ground state.", "In our tests on five chlorides and bromides, the gap in r²SCAN with a U was up to 1.5 eV too narrow. We have tested no fluoride, whose gap may be several eV too narrow.", "r²SCAN+U can choose the wrong magnetic order, or give one to a crystal that really has none."], "caution": "The crystal's structure or ground state is in some doubt; see the notes after the results.", "structure": {"cell": {"a": 5.67, "c": 6.943}, "sites": [["K", "1a", 0, 0, 0], ["K", "2d", "1/3", "2/3", 0.3366], ["Mg", "2d", "1/3", "2/3", 0.8376], ["Co", "1b", 0, 0, 0.5], ["F", "3e", 0.5, 0, 0], ["F", "6i", 0.1695, 0.8305, 0.6699]], "relaxed_in": "r²SCAN+U (U = 2.3 eV on Co)", "starting_structure": "a calculated one from the Alexandria database"}, "values": {"sites": {"K1": {"Vzz_1e21_V_per_m2": 0.074, "asymmetry": 0.0, "isotope": "39K", "quadrupole_coupling_size_MHz": 0.109, "highest_NQR_line_MHz": 0.054}, "K2": {"Vzz_1e21_V_per_m2": 0.012, "asymmetry": 0.0, "isotope": "39K", "quadrupole_coupling_size_MHz": 0.017, "highest_NQR_line_MHz": 0.008}, "Mg": {"Vzz_1e21_V_per_m2": 0.014, "asymmetry": 0.0, "isotope": "25Mg", "quadrupole_coupling_size_MHz": 0.069, "highest_NQR_line_MHz": 0.021}, "Co": {"Vzz_1e21_V_per_m2": 9.72, "asymmetry": 0.0, "Vzz_axis": "along c", "isotope": "59Co", "quadrupole_coupling_size_MHz": 98.7, "highest_NQR_line_MHz": 21.2}, "F1": {"Vzz_1e21_V_per_m2": 4.48, "asymmetry": 0.01}, "F2": {"Vzz_1e21_V_per_m2": 6.58, "asymmetry": 0.11}}}, "ground_state": {"method": "r²SCAN+U", "program": "dft", "energy_above_hull_meV_per_atom": 1, "magnetic_order": "ferromagnetic", "kind_of_order_is_decided_in_this_method": false}, "notes_on_the_results": {"notes": ["By Löwdin's projections, Co's d orbitals hold 7.19 electrons, and dxy + dx²−y² − (dxz + dyz)/2 − dz² is +0.37, with z along the axis of Vzz. These counts move charge from anions to cations, so they compare only between sites with like neighbours, and to about 0.03 electron. A positive imbalance makes Vzz more positive, but uneven p orbitals, which aren't counted, often outweigh it.", "The remaining notes are on the crystal's structure and ground state.", "The magnetic order is undecided, since the lowest states are too close to rank with confidence.", "The electrons with a U may settle in several states, and this is the lowest that a search found in this cell."]}, "run_times": {"this_property": ["r²SCAN+U single point with electric field gradients (15 atoms, 288 k-points, spin-polarised): 19 s on 16 vCPUs (Intel Xeon).", "r²SCAN+U single point (15 atoms, 288 k-points, spin-polarised): 21 s on 16 vCPUs (Intel Xeon).", "Together these used 11 vCPU-minutes."]}}